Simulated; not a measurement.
{"formula": "TaMo3B2C2", "space_group": "Amm2", "property": "surface energy and work function", "of": {"face": "(0 1 1)", "terminations": ["Ta, with C at 0.39 Å beneath it as cut", "B, with B at 0.18 Å and Mo at 0.65 Å beneath it as cut"]}, "method": {"name": "r²SCAN on a slab", "program": "dft", "known_error": "In our r²SCAN tests, work functions were 0.2 eV too low on average and up to 0.7 (37 faces of 16 crystals), and five elements' mean surface energies within 21% of measurement; compounds' are untested."}, "notes": ["The surface stress is rough: in our test on one face of a metal, it went from 0.8 to 1.9 N/m with the mesh and the thickness.", "The cut breaks 21.9 Mo–B (2.30 to 2.36 Å), 18.2 Mo–Mo (2.92 to 3.12 Å), 14.6 Ta–Mo (2.98 to 3.20 Å), 7.3 Mo–C (2.20 Å), 7.3 Ta–C (2.20 Å), 3.6 Ta–B (2.70 Å) and 3.6 Ta–Ta (3.12 Å) bonds per nm², for the two new faces together.", "The slab's two sides differ, so its energy and stress are their means, and any pair of numbers is in the order of the terminations.", "The slab is bare and stoichiometric. A learned potential (PET-OMat) chose its cut and starting positions, from which r²SCAN relaxed it, with its middle held. A reconstruction may have been missed, and no other thickness was tried.", "The values leave out spin–orbit coupling."], "values": {"mean_surface_energy_J_per_m2": 3.51, "work_function_eV": [4.29, 4.55], "mean_tensile_surface_stress_averaged_over_directions_N_per_m": 1.3, "outer_atoms_move_out_from_slab_middle_A": [{"Ta": -0.17}, {"B": -0.14}]}, "structure": {"cell": {"a": 3.093, "b": 3.117, "c": 17.464}, "sites": [["Ta", "2a", 0, 0, 0], ["Mo", "2a", 0, 0, 0.244], ["Mo", "2b", 0.5, 0, 0.3847], ["Mo", "2b", 0.5, 0, 0.6336], ["B", "2a", 0, 0, 0.8452], ["B", "2b", 0.5, 0, 0.7871], ["C", "2a", 0, 0, 0.1256], ["C", "2b", 0.5, 0, 0.5084]], "relaxed_in": "r²SCAN", "starting_structure": "a calculated one from the Materials Project", "slab": {"atoms": 32, "thickness_A": 12.3, "surface_cell": {"a": 3.09, "b": 8.87, "gamma": 90.0}}}, "ground_state": {"method": "r²SCAN", "program": "dft", "energy_above_hull_meV_per_atom": 34, "magnetic_order": "none"}, "notes_on_the_results": {"notes": ["Another cut of this face gives 3.49 J/m², as the mean of its two sides."]}, "run_times": {"this_property": ["The learned potential PET-OMat, first guess at the structure, which DFT may not use (8 atoms): 8 s on 4 vCPUs (Intel Xeon).", "The learned potential PET-OMat, screening and relaxations of candidate slabs, 3 runs (at most 112 atoms): from 26 s (1 face) to 2.8 min (15 faces) on 16 vCPUs (AMD EPYC), summing to 4.5 min.", "r²SCAN relaxation in a fixed cell, 4 runs (cell with vacuum): from 11 s (16 atoms, 144 k-points, 5 steps) to 68 s (32 atoms, 60 k-points, 6 steps) on 16 vCPUs, summing to 3.4 min.", "r²SCAN single point, 6 runs: from 26 s (8 atoms, 2,646 k-points) to 3.1 min (32 atoms, 126 k-points, cell with vacuum) on 16 vCPUs (Intel Xeon), summing to 6.8 min.", "r²SCAN single point (8 atoms, 2,592 k-points): 89 s on 4 vCPUs (Intel Xeon 6975P-C).", "Together these used 4.0 vCPU-hours.", "These runs were for 4 cuts of its faces together."]}}